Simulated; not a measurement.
{"series": "Responses to fields and strains: ZnO with 2n Na on cation sites and n anion vacancies, in a cell of 48 formula units, stress-free", "what_changes": "the number n", "about": "These values are gathered from the members' own records, and the series may have further members that aren't given here. A pair of members is compared in the methods that have both. The methods disagree on it if two put it in opposite orders, each by more than any stated margin, and it's otherwise too close to tell if one is within that margin. Signs are counted likewise. A percentage is null where the mean size is within the margin. Agreement between methods doesn't show that they're right.", "quantities": [{"quantity": "the wurtzite phase's static permittivity along c", "methods_and_checks": ["DFT, for one domain at 0 K, from structures that the learned potential PET-MAD proposed. Each functional has its own relaxations. Against measurements, the static permittivity of stress-free cells in r²SCAN+rVV10 had errors of +12 to +18% (2 values) in ZnO and its alloys."], "members": [{"member": "n = 0 (Zn48O48)", "r²SCAN+rVV10": 9.52, "r²SCAN": 9.65, "PBEsol": 10.86, "LDA": 10.11, "HSE06": 9.04}, {"member": "n = 1 (Zn46Na2O47)", "r²SCAN+rVV10": 9.53, "r²SCAN": 9.63, "PBEsol": 10.77, "LDA": 10.08, "HSE06": 9.01}, {"member": "n = 2 (Zn44Na4O46)", "note": "Its own record lists a doubt. In PBEsol the wurtzite phase's gap is under 0.6 eV, where a functional's error in the gap can weigh heavily on the responses.", "r²SCAN+rVV10": 9.28, "r²SCAN": 9.31, "PBEsol": 10.51, "LDA": 9.89, "HSE06": 8.61}], "agreement": {"margin": 0.05, "all methods": {"on_each_member's_sign": {"agree": 3, "disagree": 0}, "on_each_pair's_order": {"agree": 2, "disagree": 0, "too_close_to_tell": 1}}, "r²SCAN against r²SCAN+rVV10": {"on_each_member's_sign": {"agree": 3, "disagree": 0}, "on_each_pair's_order": {"agree": 2, "disagree": 0, "too_close_to_tell": 1}, "mean_difference": 0.0867, "mean_absolute_difference_as_percent_of_the_mean_size": 0.9, "mean_absolute_difference_in_changes_between_members_as_percent_of_their_mean_size": 40.0}, "PBEsol against r²SCAN+rVV10": {"on_each_member's_sign": {"agree": 3, "disagree": 0}, "on_each_pair's_order": {"agree": 2, "disagree": 0, "too_close_to_tell": 1}, "mean_difference": 1.27, "mean_absolute_difference_as_percent_of_the_mean_size": 13.4, "mean_absolute_difference_in_changes_between_members_as_percent_of_their_mean_size": 44.0}, "LDA against r²SCAN+rVV10": {"on_each_member's_sign": {"agree": 3, "disagree": 0}, "on_each_pair's_order": {"agree": 2, "disagree": 0, "too_close_to_tell": 1}, "mean_difference": 0.583, "mean_absolute_difference_as_percent_of_the_mean_size": 6.2, "mean_absolute_difference_in_changes_between_members_as_percent_of_their_mean_size": 24.0}, "HSE06 against r²SCAN+rVV10": {"on_each_member's_sign": {"agree": 3, "disagree": 0}, "on_each_pair's_order": {"agree": 2, "disagree": 0, "too_close_to_tell": 1}, "mean_difference": -0.557, "mean_absolute_difference_as_percent_of_the_mean_size": 5.9, "mean_absolute_difference_in_changes_between_members_as_percent_of_their_mean_size": 76.0}}}, {"quantity": "the wurtzite phase's e33, in C/m²", "methods_and_checks": ["DFT, for one domain at 0 K, from structures that the learned potential PET-MAD proposed. Each functional has its own relaxations. Against measurements, the constants e of stress-free cells in r²SCAN+rVV10 had errors of +9 to +43% (3 values) in ZnO and its alloys."], "members": [{"member": "n = 0 (Zn48O48)", "r²SCAN+rVV10": 1.33, "r²SCAN": 1.26, "PBEsol": 1.25, "LDA": 1.32, "HSE06": 1.16}, {"member": "n = 1 (Zn46Na2O47)", "r²SCAN+rVV10": 1.31, "r²SCAN": 1.25, "PBEsol": 1.23, "LDA": 1.29, "HSE06": 1.15}, {"member": "n = 2 (Zn44Na4O46)", "note": "Its own record lists a doubt. In PBEsol the wurtzite phase's gap is under 0.6 eV, where a functional's error in the gap can weigh heavily on the responses.", "r²SCAN+rVV10": 1.21, "r²SCAN": 1.14, "PBEsol": 1.12, "LDA": 1.2, "HSE06": 1.03}], "agreement": {"margin": 0.015, "all methods": {"on_each_member's_sign": {"agree": 3, "disagree": 0}, "on_each_pair's_order": {"agree": 2, "disagree": 0, "too_close_to_tell": 1}}, "r²SCAN against r²SCAN+rVV10": {"on_each_member's_sign": {"agree": 3, "disagree": 0}, "on_each_pair's_order": {"agree": 2, "disagree": 0, "too_close_to_tell": 1}, "mean_difference": -0.0667, "mean_absolute_difference_as_percent_of_the_mean_size": 5.2, "mean_absolute_difference_in_changes_between_members_as_percent_of_their_mean_size": 8.3}, "PBEsol against r²SCAN+rVV10": {"on_each_member's_sign": {"agree": 3, "disagree": 0}, "on_each_pair's_order": {"agree": 3, "disagree": 0}, "mean_difference": -0.0833, "mean_absolute_difference_as_percent_of_the_mean_size": 6.5, "mean_absolute_difference_in_changes_between_members_as_percent_of_their_mean_size": 8.3}, "LDA against r²SCAN+rVV10": {"on_each_member's_sign": {"agree": 3, "disagree": 0}, "on_each_pair's_order": {"agree": 3, "disagree": 0}, "mean_difference": -0.0133, "mean_absolute_difference_as_percent_of_the_mean_size": 1.0, "mean_absolute_difference_in_changes_between_members_as_percent_of_their_mean_size": 8.3}, "HSE06 against r²SCAN+rVV10": {"on_each_member's_sign": {"agree": 3, "disagree": 0}, "on_each_pair's_order": {"agree": 2, "disagree": 0, "too_close_to_tell": 1}, "mean_difference": -0.17, "mean_absolute_difference_as_percent_of_the_mean_size": 13.2, "mean_absolute_difference_in_changes_between_members_as_percent_of_their_mean_size": 16.7}}}, {"quantity": "the wurtzite phase's d33 with its plane clamped, in pm/V", "methods_and_checks": ["DFT, for one domain at 0 K, from structures that the learned potential PET-MAD proposed. Each functional has its own relaxations. Against measurements, the constants d of stress-free cells in r²SCAN+rVV10 had errors of +71 to +122% (2 values) in ZnO and its alloys."], "members": [{"member": "n = 0 (Zn48O48)", "r²SCAN+rVV10": 5.95, "r²SCAN": 5.71, "PBEsol": 5.75, "LDA": 5.51, "HSE06": 5.3}, {"member": "n = 1 (Zn46Na2O47)", "r²SCAN+rVV10": 6.77, "r²SCAN": 6.47, "PBEsol": 6.47, "LDA": 6.22, "HSE06": 5.95}, {"member": "n = 2 (Zn44Na4O46)", "note": "Its own record lists a doubt. In PBEsol the wurtzite phase's gap is under 0.6 eV, where a functional's error in the gap can weigh heavily on the responses.", "r²SCAN+rVV10": 6.92, "r²SCAN": 6.52, "PBEsol": 6.54, "LDA": 6.39, "HSE06": 5.8}], "agreement": {"margin": 0.05, "all methods": {"on_each_member's_sign": {"agree": 3, "disagree": 0}, "on_each_pair's_order": {"agree": 2, "disagree": 1}}, "r²SCAN against r²SCAN+rVV10": {"on_each_member's_sign": {"agree": 3, "disagree": 0}, "on_each_pair's_order": {"agree": 2, "disagree": 0, "too_close_to_tell": 1}, "mean_difference": -0.313, "mean_absolute_difference_as_percent_of_the_mean_size": 4.8, "mean_absolute_difference_in_changes_between_members_as_percent_of_their_mean_size": 16.5}, "PBEsol against r²SCAN+rVV10": {"on_each_member's_sign": {"agree": 3, "disagree": 0}, "on_each_pair's_order": {"agree": 3, "disagree": 0}, "mean_difference": -0.293, "mean_absolute_difference_as_percent_of_the_mean_size": 4.5, "mean_absolute_difference_in_changes_between_members_as_percent_of_their_mean_size": 18.6}, "LDA against r²SCAN+rVV10": {"on_each_member's_sign": {"agree": 3, "disagree": 0}, "on_each_pair's_order": {"agree": 3, "disagree": 0}, "mean_difference": -0.507, "mean_absolute_difference_as_percent_of_the_mean_size": 7.7, "mean_absolute_difference_in_changes_between_members_as_percent_of_their_mean_size": 11.3}, "HSE06 against r²SCAN+rVV10": {"on_each_member's_sign": {"agree": 3, "disagree": 0}, "on_each_pair's_order": {"agree": 2, "disagree": 1}, "mean_difference": -0.863, "mean_absolute_difference_as_percent_of_the_mean_size": 13.2, "mean_absolute_difference_in_changes_between_members_as_percent_of_their_mean_size": 48.5}}}, {"quantity": "the wurtzite phase's thickness coupling kt², in %", "methods_and_checks": ["DFT, for one domain at 0 K, from structures that the learned potential PET-MAD proposed. Each functional has its own relaxations. This quantity wasn't checked against measurements in ZnO."], "members": [{"member": "n = 0 (Zn48O48)", "r²SCAN+rVV10": 8.6, "r²SCAN": 7.8, "PBEsol": 6.9, "LDA": 7.5, "HSE06": 7.1}, {"member": "n = 1 (Zn46Na2O47)", "r²SCAN+rVV10": 9.5, "r²SCAN": 8.7, "PBEsol": 7.7, "LDA": 8.3, "HSE06": 7.9}, {"member": "n = 2 (Zn44Na4O46)", "note": "Its own record lists a doubt. In PBEsol the wurtzite phase's gap is under 0.6 eV, where a functional's error in the gap can weigh heavily on the responses.", "r²SCAN+rVV10": 9.2, "r²SCAN": 8.3, "PBEsol": 7.3, "LDA": 8.0, "HSE06": 7.3}], "agreement": {"margin": 0.15, "all methods": {"on_each_member's_sign": {"agree": 3, "disagree": 0}, "on_each_pair's_order": {"agree": 3, "disagree": 0}}, "r²SCAN against r²SCAN+rVV10": {"on_each_member's_sign": {"agree": 3, "disagree": 0}, "on_each_pair's_order": {"agree": 3, "disagree": 0}, "mean_difference": -0.833, "mean_absolute_difference_as_percent_of_the_mean_size": 9.2, "mean_absolute_difference_in_changes_between_members_as_percent_of_their_mean_size": 11.1}, "PBEsol against r²SCAN+rVV10": {"on_each_member's_sign": {"agree": 3, "disagree": 0}, "on_each_pair's_order": {"agree": 3, "disagree": 0}, "mean_difference": -1.8, "mean_absolute_difference_as_percent_of_the_mean_size": 19.8, "mean_absolute_difference_in_changes_between_members_as_percent_of_their_mean_size": 22.2}, "LDA against r²SCAN+rVV10": {"on_each_member's_sign": {"agree": 3, "disagree": 0}, "on_each_pair's_order": {"agree": 3, "disagree": 0}, "mean_difference": -1.17, "mean_absolute_difference_as_percent_of_the_mean_size": 12.8, "mean_absolute_difference_in_changes_between_members_as_percent_of_their_mean_size": 11.1}, "HSE06 against r²SCAN+rVV10": {"on_each_member's_sign": {"agree": 3, "disagree": 0}, "on_each_pair's_order": {"agree": 3, "disagree": 0}, "mean_difference": -1.67, "mean_absolute_difference_as_percent_of_the_mean_size": 18.3, "mean_absolute_difference_in_changes_between_members_as_percent_of_their_mean_size": 44.4}}}, {"quantity": "the wurtzite phase's C33, in GPa", "methods_and_checks": ["DFT, for one domain at 0 K, from structures that the learned potential PET-MAD proposed. Each functional has its own relaxations. Against measurements, the stiffness of stress-free cells in r²SCAN+rVV10 had errors of −19 to +14% (5 values) in ZnO and its alloys."], "members": [{"member": "n = 0 (Zn48O48)", "r²SCAN+rVV10": 223.0, "r²SCAN": 221.0, "PBEsol": 217.0, "LDA": 239.0, "HSE06": 219.0}, {"member": "n = 1 (Zn46Na2O47)", "r²SCAN+rVV10": 194.0, "r²SCAN": 193.0, "PBEsol": 189.0, "LDA": 208.0, "HSE06": 193.0}, {"member": "n = 2 (Zn44Na4O46)", "note": "Its own record lists a doubt. In PBEsol the wurtzite phase's gap is under 0.6 eV, where a functional's error in the gap can weigh heavily on the responses.", "r²SCAN+rVV10": 175.0, "r²SCAN": 175.0, "PBEsol": 172.0, "LDA": 188.0, "HSE06": 177.0}], "agreement": {"margin": 1.5, "all methods": {"on_each_member's_sign": {"agree": 3, "disagree": 0}, "on_each_pair's_order": {"agree": 3, "disagree": 0}}, "r²SCAN against r²SCAN+rVV10": {"on_each_member's_sign": {"agree": 3, "disagree": 0}, "on_each_pair's_order": {"agree": 3, "disagree": 0}, "mean_difference": -1.0, "mean_absolute_difference_as_percent_of_the_mean_size": 0.5, "mean_absolute_difference_in_changes_between_members_as_percent_of_their_mean_size": 4.2}, "PBEsol against r²SCAN+rVV10": {"on_each_member's_sign": {"agree": 3, "disagree": 0}, "on_each_pair's_order": {"agree": 3, "disagree": 0}, "mean_difference": -4.67, "mean_absolute_difference_as_percent_of_the_mean_size": 2.4, "mean_absolute_difference_in_changes_between_members_as_percent_of_their_mean_size": 6.2}, "LDA against r²SCAN+rVV10": {"on_each_member's_sign": {"agree": 3, "disagree": 0}, "on_each_pair's_order": {"agree": 3, "disagree": 0}, "mean_difference": 14.3, "mean_absolute_difference_as_percent_of_the_mean_size": 7.3, "mean_absolute_difference_in_changes_between_members_as_percent_of_their_mean_size": 6.2}, "HSE06 against r²SCAN+rVV10": {"on_each_member's_sign": {"agree": 3, "disagree": 0}, "on_each_pair's_order": {"agree": 3, "disagree": 0}, "mean_difference": -1.0, "mean_absolute_difference_as_percent_of_the_mean_size": 1.2, "mean_absolute_difference_in_changes_between_members_as_percent_of_their_mean_size": 12.5}}}]}